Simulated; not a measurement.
{"series": "Loss of an alkene from OtBu in M(OtBu), in the gas", "what_changes": "the central atom, M", "about": "These values are gathered from the members' own records, and the series may have further members that aren't given here. A pair of members is compared in the methods that have both. The methods disagree on it if two put it in opposite orders, each by more than any stated margin, and it's otherwise too close to tell if one is within that margin. Signs are counted likewise. A percentage is null where the mean size is within the margin. Agreement between methods doesn't show that they're right.", "quantities": [{"quantity": "the reaction's enthalpy at 298 K, in kJ/mol", "methods_and_checks": ["Single points, in Gaussian bases, on PBE0-D3(BJ) structures, with shared vibrational and spin–orbit terms. CCSD(T) is in a triple-zeta basis, with MP2's correction to quadruple zeta. A member may never have been made. The check that follows covers only the members that are marked as within it. On 16 measured enthalpies of reductive elimination (of H2, CH4, SiH4 or a halogen, mostly from groups 13 and 14), ωB97M-V is off by a mean of 11 kJ/mol (3.7%), and passes the marks that were set beforehand."], "members": [{"member": "Li(OtBu)", "ωB97M-V": 64.6, "PBE0-D3(BJ)": 71.3, "r²SCAN-D4": 69.3, "ωB97M(2)": 67.1, "CCSD(T)": 63.8}, {"member": "Cu(OtBu)", "note": "The DFT code warned of the saddle in ωB97M-V (changed spin), so that method's value is less sure. CCSD(T) is unsure for Cu(OH), whose T1 diagnostic is 0.041. Its own record has more doubts.", "ωB97M-V": 58.3, "PBE0-D3(BJ)": 65.5, "r²SCAN-D4": 67.2, "ωB97M(2)": 64.0, "CCSD(T)": 69.0}, {"member": "Ag(OtBu)", "note": "The DFT code warned of the saddle in ωB97M-V (changed spin), so that method's value is less sure. Its own record has more doubts.", "ωB97M-V": 64.0, "PBE0-D3(BJ)": 71.8, "r²SCAN-D4": 74.2, "ωB97M(2)": 68.5, "CCSD(T)": 68.5}, {"member": "Ga(OtBu)", "ωB97M-V": 57.7, "PBE0-D3(BJ)": 65.0, "r²SCAN-D4": 63.5, "ωB97M(2)": 61.9, "CCSD(T)": 58.4}, {"member": "In(OtBu)", "ωB97M-V": 58.2, "PBE0-D3(BJ)": 65.5, "r²SCAN-D4": 63.5, "ωB97M(2)": 62.6, "CCSD(T)": 59.5}], "agreement": {"margin": 4.0, "all methods": {"on_each_member's_sign": {"agree": 5, "disagree": 0}, "on_each_pair's_order": {"agree": 4, "disagree": 1, "too_close_to_tell": 5}}, "PBE0-D3(BJ) against ωB97M-V": {"on_each_member's_sign": {"agree": 5, "disagree": 0}, "on_each_pair's_order": {"agree": 6, "disagree": 0, "too_close_to_tell": 4}, "mean_difference": 7.26, "mean_absolute_difference_as_percent_of_the_mean_size": 12.0, "mean_absolute_difference_in_changes_between_members_as_percent_of_their_mean_size": null}, "r²SCAN-D4 against ωB97M-V": {"on_each_member's_sign": {"agree": 5, "disagree": 0}, "on_each_pair's_order": {"agree": 5, "disagree": 0, "too_close_to_tell": 5}, "mean_difference": 6.98, "mean_absolute_difference_as_percent_of_the_mean_size": 11.5, "mean_absolute_difference_in_changes_between_members_as_percent_of_their_mean_size": null}, "ωB97M(2) against ωB97M-V": {"on_each_member's_sign": {"agree": 5, "disagree": 0}, "on_each_pair's_order": {"agree": 5, "disagree": 0, "too_close_to_tell": 5}, "mean_difference": 4.26, "mean_absolute_difference_as_percent_of_the_mean_size": 7.0, "mean_absolute_difference_in_changes_between_members_as_percent_of_their_mean_size": null}, "CCSD(T) against ωB97M-V": {"on_each_member's_sign": {"agree": 5, "disagree": 0}, "on_each_pair's_order": {"agree": 4, "disagree": 1, "too_close_to_tell": 5}, "mean_difference": 3.28, "mean_absolute_difference_as_percent_of_the_mean_size": 5.9, "mean_absolute_difference_in_changes_between_members_as_percent_of_their_mean_size": null}}}, {"quantity": "the saddle point's enthalpy over the separate reactants at 298 K, in kJ/mol", "methods_and_checks": ["Single points, in Gaussian bases, on PBE0-D3(BJ) structures, with shared vibrational and spin–orbit terms. CCSD(T) is in a triple-zeta basis, with MP2's correction to quadruple zeta. A member may never have been made. The check that follows covers only the members that are marked as within it. A check on 9 measured activation energies (of β-hydride elimination from alkyls of B, Al and Ga, and of the decay of SiH4, Si2H6 and GeH4) missed its marks, as only 5 gave a saddle in PBE0. With ωB97M-V added for such saddles, 9 of the same cases give one, and ωB97M-V is off by a mean of 10 kJ/mol (6.3%), and most on Si2H6, whose saddle lies under its products. Its changes between like molecules are 83% off, and too few are clear for a verdict."], "members": [{"member": "Li(OtBu)", "ωB97M-V": 243.2, "PBE0-D3(BJ)": 235.8, "r²SCAN-D4": 235.3, "ωB97M(2)": 247.0, "CCSD(T)": 245.6}, {"member": "Cu(OtBu)", "note": "The DFT code warned of the saddle in ωB97M-V (changed spin), so that method's value is less sure. The DFT code warned of the saddle in ωB97M(2) (changed spin), so that method's value is less sure. The DFT code warned of the saddle in r²SCAN-D4 (changed spin, unstable start), so that method's value is less sure. Its own record has more doubts.", "ωB97M-V": 237.8, "PBE0-D3(BJ)": 210.6, "r²SCAN-D4": 198.8, "ωB97M(2)": 239.2, "CCSD(T)": 231.3}, {"member": "Ag(OtBu)", "note": "PBE0-D3(BJ) gave no saddle here that could be followed down to both sides, so for this barrier the structures and vibrations of the saddle and the reactants are ωB97M-V's. The DFT code warned of the saddle in ωB97M-V (changed spin), so that method's value is less sure. The DFT code warned of the saddle in ωB97M(2) (changed spin), so that method's value is less sure. The DFT code warned of the saddle in r²SCAN-D4 (changed spin, unstable start), so that method's value is less sure. CCSD(T) is unsure for the saddle, whose T1 diagnostic is 0.041.", "ωB97M-V": 224.1, "PBE0-D3(BJ)": 193.7, "r²SCAN-D4": 183.5, "ωB97M(2)": 223.4, "CCSD(T)": 209.8}, {"member": "Ga(OtBu)", "ωB97M-V": 256.1, "PBE0-D3(BJ)": 248.0, "r²SCAN-D4": 231.9, "ωB97M(2)": 254.3, "CCSD(T)": 260.8}, {"member": "In(OtBu)", "ωB97M-V": 257.5, "PBE0-D3(BJ)": 250.0, "r²SCAN-D4": 240.2, "ωB97M(2)": 258.4, "CCSD(T)": 260.3}], "agreement": {"margin": 4.0, "all methods": {"on_each_member's_sign": {"agree": 5, "disagree": 0}, "on_each_pair's_order": {"agree": 8, "disagree": 0, "too_close_to_tell": 2}}, "PBE0-D3(BJ) against ωB97M-V": {"on_each_member's_sign": {"agree": 5, "disagree": 0}, "on_each_pair's_order": {"agree": 9, "disagree": 0, "too_close_to_tell": 1}, "mean_difference": -16.1, "mean_absolute_difference_as_percent_of_the_mean_size": 6.6, "mean_absolute_difference_in_changes_between_members_as_percent_of_their_mean_size": 77.2}, "r²SCAN-D4 against ωB97M-V": {"on_each_member's_sign": {"agree": 5, "disagree": 0}, "on_each_pair's_order": {"agree": 8, "disagree": 0, "too_close_to_tell": 2}, "mean_difference": -25.8, "mean_absolute_difference_as_percent_of_the_mean_size": 10.6, "mean_absolute_difference_in_changes_between_members_as_percent_of_their_mean_size": 102.4}, "ωB97M(2) against ωB97M-V": {"on_each_member's_sign": {"agree": 5, "disagree": 0}, "on_each_pair's_order": {"agree": 9, "disagree": 0, "too_close_to_tell": 1}, "mean_difference": 0.72, "mean_absolute_difference_as_percent_of_the_mean_size": 0.7, "mean_absolute_difference_in_changes_between_members_as_percent_of_their_mean_size": 15.6}, "CCSD(T) against ωB97M-V": {"on_each_member's_sign": {"agree": 5, "disagree": 0}, "on_each_pair's_order": {"agree": 9, "disagree": 0, "too_close_to_tell": 1}, "mean_difference": -2.18, "mean_absolute_difference_as_percent_of_the_mean_size": 2.5, "mean_absolute_difference_in_changes_between_members_as_percent_of_their_mean_size": 55.6}}}]}